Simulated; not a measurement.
{"material": "amorphous Ba₀.₇Ta₀.₃O₁.₄₅ on 4H-SiC", "family": "amorphous insulators on GaN and silicon carbide", "design": {"channel": "4H-SiC", "host": "Ba", "guest": "Ta", "share": 0.3, "nitrogen": 0}, "what": "one periodic stack of amorphous Ba₀.₇Ta₀.₃O₁.₄₅ and 4H-SiC(0001), with two interfaces", "formula": "Ba24Ta10C120H24O61Si120", "method": "Quenched from the melt with the learned potential PET-MAD, and partly relaxed in r²SCAN with the channel's inner planes held. The barriers use this stack's line-up, HSE06 edges for the channel, and dielectric-dependent PBE0 edges for the vibrating glass. The channel is two mirrored halves, whose backs are capped with hydrogen and face each other across a gap.", "check_against_measurements": {"summary": "Barriers for holes were compared with 18 photoemission values from three groups, mostly of simple oxides on GaN. A change of insulator within one group's values was 0.63 eV off, against 1.03 eV for predicting no change, but among the metal oxides alone it was hardly better than predicting no change. Barriers for electrons failed the same check (1.6 eV off, no better than no change), and oxynitrides, the interface's own dipole and the other properties are unchecked.", "properties": {"barrier for holes": {"bar": "missed, with an error in a change of 0.63 eV, where 0.5 was allowed and predicting no change gives 1.03", "least_change_taken_as_resolved": "0.65 eV"}}, "failed": {"barrier for electrons": "an error in a change of 1.63 eV, against a bar of 0.50 and 1.60 for predicting no change"}}, "known_limit": "Against 12 measured cases on GaN and SiC, ten of this method's conduction edges were within about 0.8 eV, as often high as low. MgO's was about 3 eV too low, and that of an oxide of Al and Ti 1.5 eV too high. So a change in the barrier for electrons between insulators was no better than predicting none.", "caveats": ["By our own rule, a cell is partly crystallised if its cations' strongest Bragg peak is over half a perfect crystal's. Glassy ones have 0.15 to 0.4 of it, and some lie between.", "The hybrid's gaps of these glasses can miss those of real films by about 2 eV either way. Silica's is 9.9 eV against a measured 8.9 (Afanas'ev and Stesmans, 2000), and MgO's barriers on GaN are 2.3 eV for holes and 0.1 for electrons, against a measured 1.2 and 2.8 (Supardan and colleagues, 2019)."], "quench_ps": 13.8, "partly_crystallised": false, "strongest_bragg_peak_of_the_cations": 0.34, "barriers_ev": {"electrons": -0.472, "holes": 2.445}, "r2scan_gap_at_one_k_point_ev": 1.497, "largest_force_left_ev_angstrom": 0.102, "structure_from_learned_potential": {"lattice_angstrom": [[9.228, 5.328, 0.0], [-9.228, 5.328, 0.0], [0.0, 0.0, 48.374]], "sites_fractional": [["Si", 0.9936, 0.4967, 0.5659], ["Si", 0.166, 0.8337, 0.5546], ["Si", 0.0063, 0.0044, 0.5668], ["Si", 0.1612, 0.3347, 0.569], ["Si", 0.3264, 0.6643, 0.5681], ["Si", 0.3343, 0.1693, 0.568], ["Si", 0.4984, 0.5036, 0.5686], ["Si", 0.6743, 0.8345, 0.5697], ["Si", 0.4985, 0.9959, 0.5694], ["Si", 0.6653, 0.3412, 0.5675], ["Si", 0.8452, 0.6711, 0.5663], ["Si", 0.8288, 0.1668, 0.5672], ["C", 0.163, 0.6642, 0.5526], ["C", 0.3351, 0.0008, 0.5538], ["C", 0.1692, 0.1722, 0.5543], ["C", 0.3295, 0.5005, 0.5548], ["C", 0.5004, 0.8306, 0.5559], ["C", 0.4977, 0.3362, 0.5541], ["C", 0.6713, 0.6677, 0.5551], ["C", 0.8355, 0.0014, 0.5544], ["C", 0.6609, 0.167, 0.5548], ["C", 0.8329, 0.5008, 0.5527], ["C", 0.0018, 0.8387, 0.5511], ["C", 0.9972, 0.3325, 0.5536], ["Si", 0.1661, 0.6646, 0.5133], ["Si", 0.3357, 0.0021, 0.5138], ["Si", 0.1673, 0.169, 0.5152], ["Si", 0.3329, 0.4998, 0.5155], ["Si", 0.5011, 0.8328, 0.5159], ["Si", 0.4994, 0.3344, 0.5152], ["Si", 0.6669, 0.6665, 0.5156], ["Si", 0.8334, 0.0002, 0.5153], ["Si", 0.6655, 0.1665, 0.5154], ["Si", 0.8322, 0.4991, 0.5143], ["Si", 0.9986, 0.8343, 0.5127], ["Si", 0.9992, 0.3324, 0.5148], ["C", 0.1667, 0.5, 0.5016], ["C", 0.3333, 0.8333, 0.5016], ["C", 0.1667, 1.0, 0.5016], ["C", 0.3333, 0.3333, 0.5016], ["C", 0.5, 0.6667, 0.5016], ["C", 0.5, 0.1667, 0.5016], ["C", 0.6667, 0.5, 0.5016], ["C", 0.8333, 0.8333, 0.5016], ["C", 0.6667, 1.0, 0.5016], ["C", 0.8333, 0.3333, 0.5016], ["C", 0.0, 0.6667, 0.5016], ["C", 0.0, 0.1667, 0.5016], ["Si", 0.1667, 0.5, 0.4624], ["Si", 0.3333, 0.8333, 0.4624], ["Si", 0.1667, 1.0, 0.4624], ["Si", 0.3333, 0.3333, 0.4624], ["Si", 0.5, 0.6667, 0.4624], ["Si", 0.5, 0.1667, 0.4624], ["Si", 0.6667, 0.5, 0.4624], ["Si", 0.8333, 0.8333, 0.4624], ["Si", 0.6667, 1.0, 0.4624], ["Si", 0.8333, 0.3333, 0.4624], ["Si", 0.0, 0.6667, 0.4624], ["Si", 0.0, 0.1667, 0.4624], ["C", 0.1667, 0.6667, 0.4494], ["C", 0.3333, 0.0, 0.4494], ["C", 0.1667, 0.1667, 0.4494], ["C", 0.3333, 0.5, 0.4494], ["C", 0.5, 0.8333, 0.4494], ["C", 0.5, 0.3333, 0.4494], ["C", 0.6667, 0.6667, 0.4494], ["C", 0.8333, 0.0, 0.4494], ["C", 0.6667, 0.1667, 0.4494], ["C", 0.8333, 0.5, 0.4494], ["C", 0.0, 0.8333, 0.4494], ["C", 0.0, 0.3333, 0.4494], ["Si", 0.1667, 0.6667, 0.4103], ["Si", 0.3333, 0.0, 0.4103], ["Si", 0.1667, 0.1667, 0.4103], ["Si", 0.3333, 0.5, 0.4103], ["Si", 0.5, 0.8333, 0.4103], ["Si", 0.5, 0.3333, 0.4103], ["Si", 0.6667, 0.6667, 0.4103], ["Si", 0.8333, 0.0, 0.4103], ["Si", 0.6667, 0.1667, 0.4103], ["Si", 0.8333, 0.5, 0.4103], ["Si", 0.0, 0.8333, 0.4103], ["Si", 0.0, 0.3333, 0.4103], ["C", 1.0, 0.5, 0.3975], ["C", 0.1667, 0.8333, 0.3975], ["C", 0.0, 0.0, 0.3975], ["C", 0.1667, 0.3333, 0.3975], ["C", 0.3333, 0.6667, 0.3975], ["C", 0.3333, 0.1667, 0.3975], ["C", 0.5, 0.5, 0.3975], ["C", 0.6667, 0.8333, 0.3975], ["C", 0.5, 1.0, 0.3975], ["C", 0.6667, 0.3333, 0.3975], ["C", 0.8333, 0.6667, 0.3975], ["C", 0.8333, 0.1667, 0.3975], ["Si", 1.0, 0.5, 0.3583], ["Si", 0.1667, 0.8333, 0.3583], ["Si", 0.0, 0.0, 0.3583], ["Si", 0.1667, 0.3333, 0.3583], ["Si", 0.3333, 0.6667, 0.3583], ["Si", 0.3333, 0.1667, 0.3583], ["Si", 0.5, 0.5, 0.3583], ["Si", 0.6667, 0.8333, 0.3583], ["Si", 0.5, 1.0, 0.3583], ["Si", 0.6667, 0.3333, 0.3583], ["Si", 0.8333, 0.6667, 0.3583], ["Si", 0.8333, 0.1667, 0.3583], ["C", 0.1667, 0.6667, 0.3453], ["C", 0.3333, 0.0, 0.3453], ["C", 0.1667, 0.1667, 0.3453], ["C", 0.3333, 0.5, 0.3453], ["C", 0.5, 0.8333, 0.3453], ["C", 0.5, 0.3333, 0.3453], ["C", 0.6667, 0.6667, 0.3453], ["C", 0.8333, 0.0, 0.3453], ["C", 0.6667, 0.1667, 0.3453], ["C", 0.8333, 0.5, 0.3453], ["C", 0.0, 0.8333, 0.3453], ["C", 0.0, 0.3333, 0.3453], ["H", 0.1667, 0.6667, 0.3232], ["H", 0.3333, 0.0, 0.3232], ["H", 0.1667, 0.1667, 0.3232], ["H", 0.3333, 0.5, 0.3232], ["H", 0.5, 0.8333, 0.3232], ["H", 0.5, 0.3333, 0.3232], ["H", 0.6667, 0.6667, 0.3232], ["H", 0.8333, 0.0, 0.3232], ["H", 0.6667, 0.1667, 0.3232], ["H", 0.8333, 0.5, 0.3232], ["H", 0.0, 0.8333, 0.3232], ["H", 0.0, 0.3333, 0.3232], ["Si", 0.9975, 0.498, 0.9975], ["Si", 0.1646, 0.8336, 0.9971], ["Si", 0.9977, 0.9982, 0.0088], ["Si", 0.1659, 0.3355, 0.9993], ["Si", 0.3325, 0.6736, 0.9987], ["Si", 0.336, 0.1676, 0.9992], ["Si", 0.4968, 0.5011, 0.9998], ["Si", 0.6626, 0.8302, 0.0011], ["Si", 0.5089, 0.006, 0.9991], ["Si", 0.6642, 0.3359, 0.9993], ["Si", 0.8251, 0.6651, 0.0001], ["Si", 0.8409, 0.1655, 0.9993], ["C", 0.1625, 0.6676, 0.0118], ["C", 0.334, 0.9998, 0.0114], ["C", 0.1668, 0.1662, 0.0128], ["C", 0.3319, 0.503, 0.0124], ["C", 0.5007, 0.8365, 0.0133], ["C", 0.4974, 0.3341, 0.0131], ["C", 0.6621, 0.6649, 0.0141], ["C", 0.8304, 0.9966, 0.0144], ["C", 0.6735, 0.1721, 0.0124], ["C", 0.8322, 0.5014, 0.0122], ["C", 0.998, 0.8308, 0.0128], ["C", 0.0009, 0.3346, 0.0128], ["Si", 0.166, 0.6668, 0.051], ["Si", 0.3339, 0.9995, 0.0511], ["Si", 0.1679, 0.1677, 0.0527], ["Si", 0.333, 0.5012, 0.0515], ["Si", 0.4995, 0.8336, 0.0519], ["Si", 0.4999, 0.3334, 0.0519], ["Si", 0.6651, 0.6655, 0.0524], ["Si", 0.8318, 0.9996, 0.0533], ["Si", 0.6682, 0.1683, 0.0514], ["Si", 0.8331, 0.4996, 0.0513], ["Si", 0.9999, 0.8315, 0.0526], ["Si", 0.0002, 0.3347, 0.0515], ["C", 0.1667, 0.5, 0.065], ["C", 0.3333, 0.8333, 0.065], ["C", 0.1667, 1.0, 0.065], ["C", 0.3333, 0.3333, 0.065], ["C", 0.5, 0.6667, 0.065], ["C", 0.5, 0.1667, 0.065], ["C", 0.6667, 0.5, 0.065], ["C", 0.8333, 0.8333, 0.065], ["C", 0.6667, 1.0, 0.065], ["C", 0.8333, 0.3333, 0.065], ["C", 0.0, 0.6667, 0.065], ["C", 0.0, 0.1667, 0.065], ["Si", 0.1667, 0.5, 0.1041], ["Si", 0.3333, 0.8333, 0.1041], ["Si", 0.1667, 1.0, 0.1041], ["Si", 0.3333, 0.3333, 0.1041], ["Si", 0.5, 0.6667, 0.1041], ["Si", 0.5, 0.1667, 0.1041], ["Si", 0.6667, 0.5, 0.1041], ["Si", 0.8333, 0.8333, 0.1041], ["Si", 0.6667, 1.0, 0.1041], ["Si", 0.8333, 0.3333, 0.1041], ["Si", 0.0, 0.6667, 0.1041], ["Si", 0.0, 0.1667, 0.1041], ["C", 0.1667, 0.6667, 0.1171], ["C", 0.3333, 0.0, 0.1171], ["C", 0.1667, 0.1667, 0.1171], ["C", 0.3333, 0.5, 0.1171], ["C", 0.5, 0.8333, 0.1171], ["C", 0.5, 0.3333, 0.1171], ["C", 0.6667, 0.6667, 0.1171], ["C", 0.8333, 0.0, 0.1171], ["C", 0.6667, 0.1667, 0.1171], ["C", 0.8333, 0.5, 0.1171], ["C", 0.0, 0.8333, 0.1171], ["C", 0.0, 0.3333, 0.1171], ["Si", 0.1667, 0.6667, 0.1562], ["Si", 0.3333, 0.0, 0.1562], ["Si", 0.1667, 0.1667, 0.1562], ["Si", 0.3333, 0.5, 0.1562], ["Si", 0.5, 0.8333, 0.1562], ["Si", 0.5, 0.3333, 0.1562], ["Si", 0.6667, 0.6667, 0.1562], ["Si", 0.8333, 0.0, 0.1562], ["Si", 0.6667, 0.1667, 0.1562], ["Si", 0.8333, 0.5, 0.1562], ["Si", 0.0, 0.8333, 0.1562], ["Si", 0.0, 0.3333, 0.1562], ["C", 1.0, 0.5, 0.1691], ["C", 0.1667, 0.8333, 0.1691], ["C", 0.0, 0.0, 0.1691], ["C", 0.1667, 0.3333, 0.1691], ["C", 0.3333, 0.6667, 0.1691], ["C", 0.3333, 0.1667, 0.1691], ["C", 0.5, 0.5, 0.1691], ["C", 0.6667, 0.8333, 0.1691], ["C", 0.5, 1.0, 0.1691], ["C", 0.6667, 0.3333, 0.1691], ["C", 0.8333, 0.6667, 0.1691], ["C", 0.8333, 0.1667, 0.1691], ["Si", 1.0, 0.5, 0.2082], ["Si", 0.1667, 0.8333, 0.2082], ["Si", 0.0, 0.0, 0.2082], ["Si", 0.1667, 0.3333, 0.2082], ["Si", 0.3333, 0.6667, 0.2082], ["Si", 0.3333, 0.1667, 0.2082], ["Si", 0.5, 0.5, 0.2082], ["Si", 0.6667, 0.8333, 0.2082], ["Si", 0.5, 1.0, 0.2082], ["Si", 0.6667, 0.3333, 0.2082], ["Si", 0.8333, 0.6667, 0.2082], ["Si", 0.8333, 0.1667, 0.2082], ["C", 0.1667, 0.6667, 0.2212], ["C", 0.3333, 0.0, 0.2212], ["C", 0.1667, 0.1667, 0.2212], ["C", 0.3333, 0.5, 0.2212], ["C", 0.5, 0.8333, 0.2212], ["C", 0.5, 0.3333, 0.2212], ["C", 0.6667, 0.6667, 0.2212], ["C", 0.8333, 0.0, 0.2212], ["C", 0.6667, 0.1667, 0.2212], ["C", 0.8333, 0.5, 0.2212], ["C", 0.0, 0.8333, 0.2212], ["C", 0.0, 0.3333, 0.2212], ["H", 0.1667, 0.6667, 0.2434], ["H", 0.3333, 0.0, 0.2434], ["H", 0.1667, 0.1667, 0.2434], ["H", 0.3333, 0.5, 0.2434], ["H", 0.5, 0.8333, 0.2434], ["H", 0.5, 0.3333, 0.2434], ["H", 0.6667, 0.6667, 0.2434], ["H", 0.8333, 0.0, 0.2434], ["H", 0.6667, 0.1667, 0.2434], ["H", 0.8333, 0.5, 0.2434], ["H", 0.0, 0.8333, 0.2434], ["H", 0.0, 0.3333, 0.2434], ["Ba", 0.3353, 0.3144, 0.6373], ["Ta", 0.0589, 0.9278, 0.689], ["O", 0.5964, 0.9975, 0.8221], ["O", 0.1899, 0.4872, 0.8666], ["O", 0.5026, 0.5069, 0.9656], ["Ba", 0.2997, 0.607, 0.6989], ["O", 0.4977, 0.2145, 0.8444], ["O", 0.5703, 0.3717, 0.7409], ["Ba", 0.245, 0.5033, 0.9299], ["Ba", 0.6578, 0.2, 0.6329], ["O", 0.1457, 0.3368, 0.6032], ["Ta", 0.5498, 0.4593, 0.7022], ["Ba", 0.4313, 0.0628, 0.7028], ["O", 0.6289, 0.7076, 0.7594], ["O", 0.69, 0.8373, 0.6034], ["O", 0.6458, 0.3393, 0.9657], ["Ta", 0.4852, 0.324, 0.9377], ["O", 0.8183, 0.1652, 0.6004], ["Ta", 0.0324, 0.9925, 0.8297], ["O", 0.5828, 0.3449, 0.6772], ["Ba", 0.1318, 0.807, 0.7616], ["Ta", 0.1068, 0.487, 0.6306], ["O", 0.8115, 0.6747, 0.967], ["O", 0.3309, 0.3192, 0.9174], ["Ba", 0.3626, 0.356, 0.8653], ["Ba", 0.7096, 0.8489, 0.7122], ["O", 0.1076, 0.8045, 0.7065], ["O", 0.0788, 0.5286, 0.7309], ["O", 0.6711, 0.3681, 0.6006], ["O", 0.953, 0.3444, 0.6517], ["Ba", 0.367, 0.9013, 0.9317], ["O", 0.8886, 0.158, 0.7772], ["O", 0.6655, 0.8217, 0.9676], ["O", 0.3345, 0.6914, 0.9659], ["Ba", 0.0055, 0.4558, 0.7778], ["O", 0.8991, 0.6955, 0.5979], ["Ta", 0.5687, 0.0934, 0.8534], ["Ba", 0.1796, 0.2006, 0.749], ["Ba", 0.7506, 0.532, 0.8331], ["O", 0.4408, 0.9331, 0.8735], ["O", 0.9931, 0.2825, 0.9035], ["Ba", 0.9292, 0.5261, 0.6924], ["O", 0.1473, 0.8379, 0.9638], ["O", 0.2303, 0.6832, 0.7988], ["O", 0.7462, 0.2745, 0.8084], ["Ba", 0.7175, 0.604, 0.6317], ["O", 0.9001, 0.8326, 0.6661], ["O", 0.5102, 0.8848, 0.692], ["O", 0.5529, 0.4674, 0.7917], ["O", 0.8624, 0.1409, 0.9673], ["Ta", 0.6747, 0.5579, 0.7607], ["Ta", 0.6554, 0.6888, 0.9394], ["O", 0.5717, 0.6149, 0.8467], ["O", 0.116, 0.0965, 0.8609], ["Ba", 0.9214, 0.0746, 0.6332], ["O", 0.5595, 0.6082, 0.68], ["O", 0.3095, 0.055, 0.7472], ["O", 0.6413, 0.5081, 0.9221], ["O", 0.7364, 0.609, 0.7195], ["O", 0.983, 0.2782, 0.8316], ["Ba", 0.9369, 0.6321, 0.9296], ["Ba", 0.0596, 0.1017, 0.9359], ["O", 0.2191, 0.0524, 0.6678], ["O", 0.9988, 0.8055, 0.8352], ["O", 0.7526, 0.1805, 0.8692], ["Ba", 0.7551, 0.2232, 0.9331], ["O", 0.4805, 0.9815, 0.603], ["O", 0.82, 0.8121, 0.9182], ["O", 0.2883, 0.6553, 0.6011], ["Ba", 0.6794, 0.8334, 0.8747], ["Ba", 0.4824, 0.7668, 0.6355], ["O", 0.9866, 0.4873, 0.9641], ["O", 0.9374, 0.4982, 0.8714], ["O", 0.9983, 0.4984, 0.5993], ["O", 0.159, 0.074, 0.8], ["O", 0.8509, 0.6047, 0.7772], ["Ta", 0.9924, 0.3586, 0.869], ["O", 0.4933, 0.5112, 0.6021], ["O", 0.3362, 0.1525, 0.601], ["O", 0.8449, 0.9781, 0.8261], ["Ba", 0.195, 0.7291, 0.8463], ["O", 0.5332, 0.0226, 0.9662], ["O", 0.003, 0.0204, 0.7149], ["Ta", 0.815, 0.1422, 0.8115], ["O", 0.5079, 0.1946, 0.9161], ["O", 0.1207, 0.646, 0.6513], ["Ba", 0.4747, 0.1933, 0.787], ["O", 0.1678, 0.3216, 0.9666], ["Ba", 0.1714, 0.8726, 0.6191], ["O", 0.0268, 0.9972, 0.5996], ["O", 0.3411, 0.181, 0.9653], ["O", 0.2688, 0.5019, 0.6506], ["O", 0.5207, 0.7003, 0.9167], ["Ba", 0.4873, 0.6896, 0.8035], ["O", 0.3551, 0.3847, 0.7116]]}, "structure_after_r2scan": {"lattice_angstrom": [[9.228, 5.328, 0.0], [-9.228, 5.328, 0.0], [0.0, 0.0, 48.374]], "sites_fractional": [["Si", 0.9938, 0.495, 0.566], ["Si", 0.1661, 0.8322, 0.5552], ["Si", 0.0065, 0.0029, 0.5666], ["Si", 0.1625, 0.3328, 0.5683], ["Si", 0.3268, 0.662, 0.5678], ["Si", 0.334, 0.1659, 0.5674], ["Si", 0.4987, 0.501, 0.5684], ["Si", 0.674, 0.8327, 0.5692], ["Si", 0.4975, 0.993, 0.5689], ["Si", 0.665, 0.338, 0.5673], ["Si", 0.844, 0.6691, 0.566], ["Si", 0.8301, 0.1648, 0.567], ["C", 0.1632, 0.663, 0.5528], ["C", 0.3353, 0.999, 0.5533], ["C", 0.1694, 0.1702, 0.5541], ["C", 0.3306, 0.4989, 0.5546], ["C", 0.5004, 0.8286, 0.5557], ["C", 0.4978, 0.334, 0.5541], ["C", 0.6706, 0.6659, 0.555], ["C", 0.8357, 0.9997, 0.5543], ["C", 0.6618, 0.1652, 0.555], ["C", 0.8328, 0.4988, 0.5528], ["C", 0.0019, 0.837, 0.5512], ["C", 0.9978, 0.3313, 0.5536], ["Si", 0.166, 0.6646, 0.5133], ["Si", 0.3352, 0.0014, 0.5136], ["Si", 0.1673, 0.1687, 0.5151], ["Si", 0.3333, 0.4995, 0.5154], ["Si", 0.5011, 0.8322, 0.5157], ["Si", 0.4993, 0.334, 0.5152], ["Si", 0.6668, 0.666, 0.5155], ["Si", 0.8336, 0.0, 0.5152], ["Si", 0.6656, 0.1661, 0.5155], ["Si", 0.8322, 0.4987, 0.5144], ["Si", 0.9989, 0.8342, 0.5127], ["Si", 0.9992, 0.3322, 0.5148], ["C", 0.1667, 0.5, 0.5016], ["C", 0.3333, 0.8333, 0.5016], ["C", 0.1667, 1.0, 0.5016], ["C", 0.3333, 0.3333, 0.5016], ["C", 0.5, 0.6667, 0.5016], ["C", 0.5, 0.1667, 0.5016], ["C", 0.6667, 0.5, 0.5016], ["C", 0.8333, 0.8333, 0.5016], ["C", 0.6667, 1.0, 0.5016], ["C", 0.8333, 0.3333, 0.5016], ["C", 0.0, 0.6667, 0.5016], ["C", 0.0, 0.1667, 0.5016], ["Si", 0.1667, 0.5, 0.4624], ["Si", 0.3333, 0.8333, 0.4624], ["Si", 0.1667, 1.0, 0.4624], ["Si", 0.3333, 0.3333, 0.4624], ["Si", 0.5, 0.6667, 0.4624], ["Si", 0.5, 0.1667, 0.4624], ["Si", 0.6667, 0.5, 0.4624], ["Si", 0.8333, 0.8333, 0.4624], ["Si", 0.6667, 1.0, 0.4624], ["Si", 0.8333, 0.3333, 0.4624], ["Si", 0.0, 0.6667, 0.4624], ["Si", 0.0, 0.1667, 0.4624], ["C", 0.1667, 0.6667, 0.4494], ["C", 0.3333, 0.0, 0.4494], ["C", 0.1667, 0.1667, 0.4494], ["C", 0.3333, 0.5, 0.4494], ["C", 0.5, 0.8333, 0.4494], ["C", 0.5, 0.3333, 0.4494], ["C", 0.6667, 0.6667, 0.4494], ["C", 0.8333, 0.0, 0.4494], ["C", 0.6667, 0.1667, 0.4494], ["C", 0.8333, 0.5, 0.4494], ["C", 0.0, 0.8333, 0.4494], ["C", 0.0, 0.3333, 0.4494], ["Si", 0.1667, 0.6667, 0.4103], ["Si", 0.3333, 0.0, 0.4103], ["Si", 0.1667, 0.1667, 0.4103], ["Si", 0.3333, 0.5, 0.4103], ["Si", 0.5, 0.8333, 0.4103], ["Si", 0.5, 0.3333, 0.4103], ["Si", 0.6667, 0.6667, 0.4103], ["Si", 0.8333, 0.0, 0.4103], ["Si", 0.6667, 0.1667, 0.4103], ["Si", 0.8333, 0.5, 0.4103], ["Si", 0.0, 0.8333, 0.4103], ["Si", 0.0, 0.3333, 0.4103], ["C", 1.0, 0.5, 0.3975], ["C", 0.1667, 0.8333, 0.3975], ["C", 0.0, 0.0, 0.3975], ["C", 0.1667, 0.3333, 0.3975], ["C", 0.3333, 0.6667, 0.3975], ["C", 0.3333, 0.1667, 0.3975], ["C", 0.5, 0.5, 0.3975], ["C", 0.6667, 0.8333, 0.3975], ["C", 0.5, 1.0, 0.3975], ["C", 0.6667, 0.3333, 0.3975], ["C", 0.8333, 0.6667, 0.3975], ["C", 0.8333, 0.1667, 0.3975], ["Si", 1.0, 0.5, 0.3583], ["Si", 0.1667, 0.8333, 0.3583], ["Si", 0.0, 0.0, 0.3583], ["Si", 0.1667, 0.3333, 0.3583], ["Si", 0.3333, 0.6667, 0.3583], ["Si", 0.3333, 0.1667, 0.3583], ["Si", 0.5, 0.5, 0.3583], ["Si", 0.6667, 0.8333, 0.3583], ["Si", 0.5, 1.0, 0.3583], ["Si", 0.6667, 0.3333, 0.3583], ["Si", 0.8333, 0.6667, 0.3583], ["Si", 0.8333, 0.1667, 0.3583], ["C", 0.1667, 0.6667, 0.3453], ["C", 0.3333, 0.0, 0.3453], ["C", 0.1667, 0.1667, 0.3453], ["C", 0.3333, 0.5, 0.3453], ["C", 0.5, 0.8333, 0.3453], ["C", 0.5, 0.3333, 0.3453], ["C", 0.6667, 0.6667, 0.3453], ["C", 0.8333, 0.0, 0.3453], ["C", 0.6667, 0.1667, 0.3453], ["C", 0.8333, 0.5, 0.3453], ["C", 0.0, 0.8333, 0.3453], ["C", 0.0, 0.3333, 0.3453], ["H", 0.1667, 0.6667, 0.3232], ["H", 0.3333, 0.0, 0.3232], ["H", 0.1667, 0.1667, 0.3232], ["H", 0.3333, 0.5, 0.3232], ["H", 0.5, 0.8333, 0.3232], ["H", 0.5, 0.3333, 0.3232], ["H", 0.6667, 0.6667, 0.3232], ["H", 0.8333, 0.0, 0.3232], ["H", 0.6667, 0.1667, 0.3232], ["H", 0.8333, 0.5, 0.3232], ["H", 0.0, 0.8333, 0.3232], ["H", 0.0, 0.3333, 0.3232], ["Si", 0.9977, 0.4972, 0.9977], ["Si", 0.1665, 0.8343, 0.9972], ["Si", 0.9981, 0.9978, 0.0088], ["Si", 0.1666, 0.3361, 0.9995], ["Si", 0.3331, 0.6729, 0.9986], ["Si", 0.3371, 0.1671, 0.9995], ["Si", 0.4981, 0.501, 0.9998], ["Si", 0.6637, 0.8295, 0.0009], ["Si", 0.5097, 0.0055, 0.999], ["Si", 0.665, 0.335, 0.9997], ["Si", 0.8269, 0.6645, 0.0002], ["Si", 0.8413, 0.1648, 0.9995], ["C", 0.1635, 0.6672, 0.0116], ["C", 0.3354, 0.9997, 0.0114], ["C", 0.1677, 0.1663, 0.0125], ["C", 0.3332, 0.5032, 0.0122], ["C", 0.5013, 0.8358, 0.0129], ["C", 0.4984, 0.3342, 0.0131], ["C", 0.6637, 0.6647, 0.0139], ["C", 0.8305, 0.9959, 0.0144], ["C", 0.6738, 0.1713, 0.0124], ["C", 0.833, 0.5007, 0.0122], ["C", 0.9992, 0.8309, 0.0126], ["C", 0.0014, 0.3344, 0.0129], ["Si", 0.1661, 0.6667, 0.0509], ["Si", 0.3342, 0.9994, 0.0511], ["Si", 0.1676, 0.1673, 0.0527], ["Si", 0.3332, 0.5013, 0.0514], ["Si", 0.4996, 0.8333, 0.0517], ["Si", 0.5, 0.3334, 0.0519], ["Si", 0.6651, 0.6653, 0.0523], ["Si", 0.8317, 0.9991, 0.0533], ["Si", 0.6685, 0.1682, 0.0515], ["Si", 0.8331, 0.4995, 0.0514], ["Si", 1.0, 0.8318, 0.0527], ["Si", 0.0002, 0.3347, 0.0516], ["C", 0.1667, 0.5, 0.065], ["C", 0.3333, 0.8333, 0.065], ["C", 0.1667, 1.0, 0.065], ["C", 0.3333, 0.3333, 0.065], ["C", 0.5, 0.6667, 0.065], ["C", 0.5, 0.1667, 0.065], ["C", 0.6667, 0.5, 0.065], ["C", 0.8333, 0.8333, 0.065], ["C", 0.6667, 1.0, 0.065], ["C", 0.8333, 0.3333, 0.065], ["C", 0.0, 0.6667, 0.065], ["C", 0.0, 0.1667, 0.065], ["Si", 0.1667, 0.5, 0.1041], ["Si", 0.3333, 0.8333, 0.1041], ["Si", 0.1667, 1.0, 0.1041], ["Si", 0.3333, 0.3333, 0.1041], ["Si", 0.5, 0.6667, 0.1041], ["Si", 0.5, 0.1667, 0.1041], ["Si", 0.6667, 0.5, 0.1041], ["Si", 0.8333, 0.8333, 0.1041], ["Si", 0.6667, 1.0, 0.1041], ["Si", 0.8333, 0.3333, 0.1041], ["Si", 0.0, 0.6667, 0.1041], ["Si", 0.0, 0.1667, 0.1041], ["C", 0.1667, 0.6667, 0.1171], ["C", 0.3333, 0.0, 0.1171], ["C", 0.1667, 0.1667, 0.1171], ["C", 0.3333, 0.5, 0.1171], ["C", 0.5, 0.8333, 0.1171], ["C", 0.5, 0.3333, 0.1171], ["C", 0.6667, 0.6667, 0.1171], ["C", 0.8333, 0.0, 0.1171], ["C", 0.6667, 0.1667, 0.1171], ["C", 0.8333, 0.5, 0.1171], ["C", 0.0, 0.8333, 0.1171], ["C", 0.0, 0.3333, 0.1171], ["Si", 0.1667, 0.6667, 0.1562], ["Si", 0.3333, 0.0, 0.1562], ["Si", 0.1667, 0.1667, 0.1562], ["Si", 0.3333, 0.5, 0.1562], ["Si", 0.5, 0.8333, 0.1562], ["Si", 0.5, 0.3333, 0.1562], ["Si", 0.6667, 0.6667, 0.1562], ["Si", 0.8333, 0.0, 0.1562], ["Si", 0.6667, 0.1667, 0.1562], ["Si", 0.8333, 0.5, 0.1562], ["Si", 0.0, 0.8333, 0.1562], ["Si", 0.0, 0.3333, 0.1562], ["C", 1.0, 0.5, 0.1691], ["C", 0.1667, 0.8333, 0.1691], ["C", 0.0, 0.0, 0.1691], ["C", 0.1667, 0.3333, 0.1691], ["C", 0.3333, 0.6667, 0.1691], ["C", 0.3333, 0.1667, 0.1691], ["C", 0.5, 0.5, 0.1691], ["C", 0.6667, 0.8333, 0.1691], ["C", 0.5, 1.0, 0.1691], ["C", 0.6667, 0.3333, 0.1691], ["C", 0.8333, 0.6667, 0.1691], ["C", 0.8333, 0.1667, 0.1691], ["Si", 1.0, 0.5, 0.2082], ["Si", 0.1667, 0.8333, 0.2082], ["Si", 0.0, 0.0, 0.2082], ["Si", 0.1667, 0.3333, 0.2082], ["Si", 0.3333, 0.6667, 0.2082], ["Si", 0.3333, 0.1667, 0.2082], ["Si", 0.5, 0.5, 0.2082], ["Si", 0.6667, 0.8333, 0.2082], ["Si", 0.5, 1.0, 0.2082], ["Si", 0.6667, 0.3333, 0.2082], ["Si", 0.8333, 0.6667, 0.2082], ["Si", 0.8333, 0.1667, 0.2082], ["C", 0.1667, 0.6667, 0.2212], ["C", 0.3333, 0.0, 0.2212], ["C", 0.1667, 0.1667, 0.2212], ["C", 0.3333, 0.5, 0.2212], ["C", 0.5, 0.8333, 0.2212], ["C", 0.5, 0.3333, 0.2212], ["C", 0.6667, 0.6667, 0.2212], ["C", 0.8333, 0.0, 0.2212], ["C", 0.6667, 0.1667, 0.2212], ["C", 0.8333, 0.5, 0.2212], ["C", 0.0, 0.8333, 0.2212], ["C", 0.0, 0.3333, 0.2212], ["H", 0.1667, 0.6667, 0.2434], ["H", 0.3333, 0.0, 0.2434], ["H", 0.1667, 0.1667, 0.2434], ["H", 0.3333, 0.5, 0.2434], ["H", 0.5, 0.8333, 0.2434], ["H", 0.5, 0.3333, 0.2434], ["H", 0.6667, 0.6667, 0.2434], ["H", 0.8333, 0.0, 0.2434], ["H", 0.6667, 0.1667, 0.2434], ["H", 0.8333, 0.5, 0.2434], ["H", 0.0, 0.8333, 0.2434], ["H", 0.0, 0.3333, 0.2434], ["Ba", 0.3361, 0.3029, 0.6362], ["Ta", 0.0796, 0.8996, 0.6903], ["O", 0.618, 0.9983, 0.8191], ["O", 0.2122, 0.4777, 0.8673], ["O", 0.5058, 0.5063, 0.9653], ["Ba", 0.3164, 0.5953, 0.698], ["O", 0.5188, 0.2107, 0.8425], ["O", 0.6017, 0.373, 0.7397], ["Ba", 0.2544, 0.502, 0.9298], ["Ba", 0.6557, 0.1878, 0.6317], ["O", 0.1491, 0.3347, 0.6027], ["Ta", 0.5713, 0.4558, 0.7017], ["Ba", 0.4575, 0.065, 0.7032], ["O", 0.66, 0.7129, 0.7581], ["O", 0.6907, 0.8356, 0.603], ["O", 0.6475, 0.3374, 0.966], ["Ta", 0.4909, 0.3208, 0.9384], ["O", 0.8226, 0.1608, 0.6003], ["Ta", 0.0552, 0.9911, 0.8285], ["O", 0.6041, 0.3428, 0.6764], ["Ba", 0.153, 0.8309, 0.7674], ["Ta", 0.1118, 0.4774, 0.6296], ["O", 0.8151, 0.6717, 0.9668], ["O", 0.3347, 0.3144, 0.9182], ["Ba", 0.3924, 0.3552, 0.8673], ["Ba", 0.7295, 0.8456, 0.7098], ["O", 0.1202, 0.7758, 0.7106], ["O", 0.0912, 0.4495, 0.7277], ["O", 0.6689, 0.3607, 0.6006], ["O", 0.9592, 0.3329, 0.6508], ["Ba", 0.3762, 0.8997, 0.9319], ["O", 0.9124, 0.1547, 0.7767], ["O", 0.6685, 0.8199, 0.9672], ["O", 0.3351, 0.6902, 0.9655], ["Ba", 0.03, 0.456, 0.7752], ["O", 0.8957, 0.693, 0.5978], ["Ta", 0.5891, 0.0887, 0.851], ["Ba", 0.1751, 0.2028, 0.7453], ["Ba", 0.7763, 0.5305, 0.8318], ["O", 0.4644, 0.9279, 0.8713], ["O", 0.0036, 0.2704, 0.9032], ["Ba", 0.9443, 0.4987, 0.6925], ["O", 0.1521, 0.8411, 0.9636], ["O", 0.255, 0.6847, 0.7982], ["O", 0.7758, 0.2782, 0.8068], ["Ba", 0.7187, 0.5865, 0.6315], ["O", 0.9316, 0.8083, 0.6652], ["O", 0.5367, 0.8893, 0.6891], ["O", 0.5828, 0.4734, 0.7903], ["O", 0.8632, 0.1405, 0.9673], ["Ta", 0.7043, 0.5619, 0.759], ["Ta", 0.6617, 0.6861, 0.9397], ["O", 0.5999, 0.6146, 0.8462], ["O", 0.1492, 0.0961, 0.8588], ["Ba", 0.9102, 0.0544, 0.633], ["O", 0.5738, 0.6021, 0.6796], ["O", 0.329, 0.0606, 0.7461], ["O", 0.6444, 0.5046, 0.9218], ["O", 0.7587, 0.6091, 0.7178], ["O", 0.0113, 0.2768, 0.8307], ["Ba", 0.9552, 0.6443, 0.9304], ["Ba", 0.0691, 0.1006, 0.9389], ["O", 0.2419, 0.0261, 0.6697], ["O", 0.0268, 0.8047, 0.8323], ["O", 0.7758, 0.1734, 0.8654], ["Ba", 0.7703, 0.2348, 0.9338], ["O", 0.478, 0.9753, 0.6025], ["O", 0.8276, 0.8089, 0.9182], ["O", 0.2877, 0.6487, 0.6009], ["Ba", 0.6966, 0.8333, 0.8751], ["Ba", 0.4842, 0.7616, 0.6345], ["O", 0.9849, 0.4851, 0.964], ["O", 0.9614, 0.4927, 0.8704], ["O", 0.9986, 0.4949, 0.5996], ["O", 0.1711, 0.0675, 0.7973], ["O", 0.8805, 0.6056, 0.7749], ["Ta", 0.0136, 0.3506, 0.8687], ["O", 0.4942, 0.5067, 0.6021], ["O", 0.3344, 0.1451, 0.6004], ["O", 0.8666, 0.9754, 0.826], ["Ba", 0.2167, 0.717, 0.8467], ["O", 0.5363, 0.0239, 0.966], ["O", 0.0178, 0.9983, 0.7135], ["Ta", 0.8399, 0.1432, 0.8109], ["O", 0.5162, 0.196, 0.9158], ["O", 0.1241, 0.6336, 0.6513], ["Ba", 0.4952, 0.2007, 0.7849], ["O", 0.1691, 0.3243, 0.9666], ["Ba", 0.1629, 0.8596, 0.6189], ["O", 0.0275, 0.9961, 0.5996], ["O", 0.3429, 0.1793, 0.9654], ["O", 0.2742, 0.4928, 0.6501], ["O", 0.5299, 0.6996, 0.9161], ["Ba", 0.5191, 0.6928, 0.8029], ["O", 0.3781, 0.38, 0.712]]}, "definitions": "The barrier for holes is the channel's valence edge less the insulator's, and that for electrons is the insulator's conduction edge less the channel's. By our own rule, the glass's valence edge passes over one filled level for every 20 anions, which in oxides usually puts it 0.2 to 0.7 eV under the highest, and with nitrogen can put it further. Its conduction edge passes over up to as many empty levels that are spread over fewer than ten atoms.", "run_times": ["r²SCAN and HSE06 on the channel's crystal (8 atoms): 8 s on 16 vCPUs (Intel Xeon).", "melt, quench and vibrations of the glass with PET-MAD, 6 runs (98 atoms): 1,213 to 2,174 s each on 4 vCPUs (AMD EPYC, Intel Xeon).", "r²SCAN relaxation of the glass in the DFT code, 6 runs (98 atoms): 298 to 1,382 s each on 16 vCPUs (Intel Xeon).", "levels of the glass in the DFT code, once with HSE06 and twice with dielectric-dependent PBE0, 6 runs (98 atoms): 363 to 659 s each on 16 vCPUs (AMD EPYC, Intel Xeon).", "melt and quench of the insulator on the channel with PET-MAD, 10 runs (263 atoms): 556 to 2,105 s each on 16 vCPUs (AMD EPYC, Intel Xeon).", "r²SCAN relaxation of the stack in the DFT code, 10 runs (359 atoms): 225 to 705 s each on 16 vCPUs (Intel Xeon)."]}